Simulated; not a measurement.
{"material": "amorphous Si₅₁Al₃₉Zr₁₀ oxynitride with 39% N", "nominal_atomic_percent": {"Al": 15.54, "N": 23.46, "O": 36.7, "Si": 20.32, "Zr": 3.98}, "how_its_cells_were_made": "The learned potential PET-MAD-S 1.6 cooled 6 melts of about 100 atoms (starting temperature 3900 to 4200 K) at 86 to 92 K/ps, with its pressure corrected to DFT's, to 45% of their starting temperature, and then to 300 K in a few ps. VASP, in r²SCAN+rVV10 without spin, then relaxed each glass's atoms and volume at 0 K. Springs kept the hot anions from pairing. So fast a quench leaves more disorder than a real glass has, and the composition may really crystallise or unmix.", "cell": "Number 5 of 6. One cell's values scatter about the glass's.", "atoms_in_the_cell": {"Al": 16, "N": 24, "O": 38, "Si": 21, "Zr": 4}, "structure": {"method": "A learned potential's quench, last relaxed in r²SCAN+rVV10 by our DFT code.", "cubic_cell_side_angstrom": 10.551, "positions_angstrom": {"Al": [[4.35, 3.0, 8.14], [4.93, 7.26, 8.44], [8.33, 6.45, 4.47], [2.62, 6.65, 3.74], [2.05, 1.33, 9.52], [3.11, 4.21, 2.16], [8.07, 10.37, 8.41], [8.7, 4.02, 2.1], [3.0, 5.36, 6.61], [3.94, 7.15, 1.03], [2.66, 1.95, 6.83], [10.35, 10.52, 0.4], [7.51, 0.66, 0.6], [9.65, 1.92, 8.84], [3.87, 10.23, 7.73], [9.95, 0.45, 5.89]], "N": [[5.38, 7.45, 10.39], [4.32, 9.15, 1.47], [9.19, 8.33, 2.59], [3.39, 0.97, 0.24], [2.08, 0.29, 7.98], [7.77, 8.22, 4.88], [3.08, 8.95, 6.54], [1.69, 8.19, 3.45], [4.43, 9.09, 4.36], [3.76, 5.94, 2.45], [0.7, 5.75, 9.49], [0.1, 6.61, 1.6], [1.03, 8.1, 8.37], [4.42, 1.3, 7.21], [9.1, 0.09, 4.27], [8.57, 2.74, 3.46], [3.94, 6.46, 5.11], [8.25, 6.88, 0.07], [5.61, 8.06, 6.86], [3.38, 6.32, 8.16], [9.05, 0.6, 1.54], [5.98, 4.61, 3.85], [2.83, 0.49, 2.94], [1.08, 5.34, 6.66]], "O": [[7.74, 3.95, 9.34], [5.82, 7.3, 3.02], [0.64, 9.69, 5.99], [10.16, 3.45, 8.18], [9.51, 0.61, 7.59], [3.44, 3.67, 6.61], [8.12, 1.3, 9.57], [6.79, 9.69, 2.85], [10.32, 2.16, 5.56], [9.9, 4.21, 0.9], [1.49, 5.39, 4.02], [0.36, 1.39, 9.98], [8.33, 5.76, 2.7], [1.4, 9.88, 0.87], [9.41, 9.52, 9.75], [1.96, 4.45, 0.94], [5.99, 1.76, 4.98], [8.01, 3.14, 6.18], [6.45, 6.14, 8.57], [4.5, 3.14, 1.78], [5.97, 3.22, 7.39], [6.92, 0.48, 7.22], [7.34, 3.2, 1.29], [0.48, 1.71, 3.03], [10.16, 6.92, 4.54], [7.46, 6.19, 6.08], [2.68, 2.73, 8.69], [9.27, 5.85, 7.84], [5.94, 1.18, 1.37], [6.68, 9.88, 10.24], [2.57, 7.27, 0.03], [5.32, 2.8, 9.93], [2.16, 1.32, 5.21], [9.54, 4.7, 4.94], [8.15, 8.51, 7.69], [2.64, 3.24, 3.5], [4.39, 9.26, 9.08], [6.05, 5.12, 0.4]], "Si": [[2.86, 10.36, 1.41], [8.94, 6.92, 1.6], [0.12, 4.97, 8.05], [7.22, 7.87, 6.42], [2.05, 6.87, 9.1], [9.46, 1.23, 3.02], [5.27, 9.15, 10.46], [4.35, 8.07, 5.75], [1.55, 9.35, 7.34], [4.67, 1.93, 0.69], [8.21, 9.31, 3.68], [6.7, 6.41, 10.19], [5.36, 8.9, 2.99], [0.59, 5.22, 0.63], [0.39, 5.55, 5.16], [2.0, 1.81, 3.62], [6.66, 3.71, 10.47], [9.14, 3.1, 5.06], [5.98, 1.64, 6.61], [5.05, 5.96, 3.66], [0.18, 7.64, 3.01]], "Zr": [[9.62, 7.66, 9.01], [2.43, 9.77, 4.55], [6.18, 2.77, 3.3], [7.56, 4.6, 7.45]]}}, "density": {"method": "The volume that VASP's r²SCAN+rVV10 gave after the learned potential's quench.", "known_error": "It was 4% from the measured density (root mean square) in 45 oxide glasses and dense films.", "g_per_cm3": 3.29}, "thermal_conductivity": {"method": "Calculated by the harmonic theory of Allen and Feldman, in r²SCAN+rVV10 without spin, by our plane-wave PAW DFT code. That relaxed the cell's atoms again at its volume, to 0.003 eV/Å, and found its force constants by perturbation theory, at 500 eV and Γ. They were interpolated to 4×4×4 wavevectors, with the long-ranged forces of the Born charges. A mode's diffusivity sums its couplings to the others by the heat flux, and we gave that sum's delta function a Gaussian's standard deviation of 1.5 meV, which is four spacings of the lower half of the modes. The modes have Bose–Einstein statistics, and the structure is frozen at every temperature. Anharmonicity, the long free paths of sound waves, any electrons' heat and a film's interfaces are left out.", "known_error": "It usually reads low, and it failed its check on films. For about 55 bulk oxide glasses at room temperature, it gave a median 0.8 of the measured value, and 0.65 to 1.1 for eight in ten. About a quarter of those were measured as diffusivities, which we multiplied by our own heat capacities. For 19 oxide and nitride films the median was 0.8 too, but that range was 0.5 to 1.6, and it predicted the changes between one laboratory's films no better than assuming none. In–Zn and In–Ga–Zn oxides read 0.45 to 0.75, and no oxide of Hf or Zr could be checked. Other temperatures are nearly unchecked, and the cold values can be much lower still, as Si₃N₄'s was at 100 K.", "at_300_k_w_per_m_k": 1.18, "along_x_y_and_z_at_300_k_w_per_m_k": [1.27, 1.11, 1.17], "by_temperature_w_per_m_k": {"100 K": 0.483, "150 K": 0.737, "200 K": 0.93, "250 K": 1.07, "300 K": 1.18, "400 K": 1.33, "500 K": 1.41, "600 K": 1.47}}, "dielectric_response": {"method": "Perturbation theory in r²SCAN+rVV10 by our DFT code, on a shifted 2×2×2 mesh, with the ions' part from the harmonic modes at Γ. One soft mode can dominate that part in a cell.", "known_error": "These weren't themselves checked against measurements. In 356 oxide cells both constants were a median 2% above those of a method in VASP, whose static constant erred by about 25% against measured oxides. That one was 1.6 to 1.8 times too high for five of nine films with much La or Zr, and only 0.4 to 0.6 of the four highest measured constants, those of Nb₂O₅, SrTa₂O₆, LaLuO₃ and a bismuth borate.", "electronic_dielectric_constant": 3.47, "static_dielectric_constant": 8.92, "mean_born_charges_e": {"Al": 2.85, "N": -2.35, "O": -1.99, "Si": 3.26, "Zr": 4.49}}, "run_times": ["r²SCAN+rVV10 relaxation, perturbation theory with a field and Allen–Feldman sums in our DFT code (103 atoms): 372 s on 16 vCPUs (AMD EPYC)."]}